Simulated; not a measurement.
{"formula": "RbZn2(HPO4)(PO4)", "space_group": "P-1", "property": "point defect", "of": {"defect": "interstitial H"}, "method": {"name": "HSE06 supercell at one k-point, with the atoms held where r²SCAN left them after a search in PBEsol, and corrected for its size", "program": "VASP 6.6.1, with our DFT code for the band gap and the permittivities, and pydefect 0.10.1 for the correction", "known_error": "Hydrogen's levels were 0.09 eV from measured ones on average in eight semiconductors, though in wide gaps it came out deep where a shallow state is also seen."}, "notes": ["Only its likeliest places were calculated, so a lower one may have been missed. Only the nearest neighbours are listed, so longer bonds may be left out.", "The remaining notes are on the crystal's structure and ground state.", "The gap in r²SCAN is typically 20 to 30% too narrow, by our tests."], "caution": "Some of these results are doubtful; see the notes after them.", "structure": {"cell": {"a": 5.237, "b": 8.87, "c": 9.76, "alpha": 75.36, "beta": 77.3, "gamma": 73.74}, "sites": [["Rb", "2i", 0.2079, 0.2064, 0.3213], ["Zn", "2i", 0.1144, 0.1166, 0.7734], ["Zn", "2i", 0.3094, 0.3887, 0.8883], ["H", "2i", 0.44, 0.5797, 0.5963], ["P", "2i", 0.17, 0.7443, 0.9506], ["P", "2i", 0.3876, 0.7471, 0.3862], ["O", "2i", 0.0282, 0.2686, 0.9021], ["O", "2i", 0.0706, 0.9046, 0.8528], ["O", "2i", 0.0849, 0.7971, 0.3863], ["O", "2i", 0.1475, 0.6116, 0.8823], ["O", "2i", 0.4285, 0.6951, 0.5493], ["O", "2i", 0.4557, 0.7265, 0.9757], ["O", "2i", 0.4732, 0.3983, 0.6844], ["O", "2i", 0.4834, 0.1119, 0.6801]], "relaxed_in": "r²SCAN", "starting_structure": "a measured one from the Crystallography Open Database"}, "values": {"host_band_gap_eV": 5.96, "stable_charges": [1, -1], "transition_levels": [{"charges": "+1/-1", "above_valence_band_eV": 3.73, "below_conduction_band_eV": 2.23}]}, "ground_state": {"method": "r²SCAN", "program": "our DFT code", "energy_above_hull_meV_per_atom": 0, "magnetic_order": "none"}, "notes_on_the_results": {"notes": ["Charges from +1 to −1 were calculated, in a supercell of 84 atoms whose images lie 11.4 Å apart. There, at one mean-value k-point, away from Γ, VASP relaxed about 14 defect structures with PBEsol, and then, with r²SCAN, the best at each charge that the defect held. A relaxation stops, often at its first step in the second functional, once it is predicted to gain under 4 meV more in the first or 8 meV in the second, and that gain is counted. One that runs out of steps may have up to 50 meV left. The size correction (after Kumagai and Oba) uses a static permittivity of 5.0 to 5.9 by axis.", "VASP then ran HSE06 on three of the defect's structures and on the perfect cell, with the atoms held. Those are the states that were stable in r²SCAN or might become so, and the hybrid hasn't tested any other charge. The valence-band top is the perfect cell's highest level, moved by r²SCAN's step from its k-point to the true top, and the gap of 6.0 eV is HSE06's by our DFT code.", "As the Fermi level rises through the gap, the defect's charge goes from +1 to −1. (+1/−1) lies 3.73 eV above the valence-band top and 2.23 eV below the conduction-band bottom. It takes more than one electron at once (negative U), and there the charge 0 lies 1.29 eV higher.", "Counting from the valence-band top, the study from r²SCAN's energies, in the same gap, has (+1/−1) at 3.58 eV.", "At a charge of +1, it has 1 O at 0.98 Å. At a charge of −1, it has 1 H at 0.79 Å, and one H atom has moved 2.1 Å towards it.", "HSE06 often makes so wide a gap too narrow, by a few tenths of an eV or, in the widest, by over 2 eV, so levels may lie further from one edge or both than is given, and one just inside the true gap may be missed.", "At −1 the search also started from H₂, which this H may form by taking one of the host's protons. Where that left a charge with several likely forms, r²SCAN relaxed each, and chose among them. A lower form that none of the starts leads to isn't ruled out."]}, "run_times": {"this_property": ["Our DFT code, r²SCAN single point (28 atoms, 24 k-points): 17 s on 4 vCPUs (AMD EPYC).", "Our DFT code, HSE06 single point with band energies (28 atoms, 18 k-points, bands at 1 k-point): 3.2 min on 16 vCPUs (AMD EPYC).", "Our DFT code, r²SCAN single point with band energies (28 atoms, 56 k-points, bands at 4 k-points): 9 s on 16 vCPUs (AMD EPYC).", "Our DFT code, r²SCAN DFPT Γ-point phonons, permittivity and Born charges with their ground state (28 atoms, 24 k-points, further k-points of its own for the field's response): 86 s on 16 vCPUs (AMD EPYC).", "pydefect, finite-size charge corrections, 16 runs: 2 to 4 s each on 4 vCPUs (AMD EPYC), summing to 40 s.", "Its runs, timed or not, include those on the perfect crystal, and the semilocal search for the defect's structures."]}}